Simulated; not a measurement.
{"formula": "TaC", "space_group": "Fm-3m", "property": "dilute substitutional solute", "of": {"solute": "Cu"}, "method": {"name": "r²SCAN supercell, relaxed in a fixed cell and corrected for its strain", "program": "dft", "known_error": "In pure non-magnetic metals, plain r²SCAN missed 22 measured heats of solution by 0.13 eV on average and up to 0.5, 32 changes of volume by 0.6 Å³ and up to 3.8, with transition metals' the worst, and 18 bindings with a vacancy by 0.07 eV and up to 0.2, and all three heats at saturation were 0.3 to 0.7 eV too high; no compound was checked."}, "notes": ["One atom of Cu took the place of one of Ta or C in a supercell of 54 atoms that repeats every 9.5 Å, and the atoms were relaxed in the fixed cell. Each of two unlike sites was calculated.", "No site between the atoms was calculated. Each relaxation kept its starting symmetry, so a lower form with less would have been missed. Zero-point motion and the entropy of vibrations are left out.", "The values leave out spin–orbit coupling."], "values": {"replaces": "Ta", "heat_of_solution_from_its_element_eV": 2.43, "chemical_potential_of_the_replaced_atom_for_that_heat_from_its_element_eV": -1.38, "heat_of_solution_at_saturation_eV": 2.43, "change_of_volume_Å3_per_solute_atom": -0.6, "strongest_binding_with_a_neighbouring_vacancy_that_is_not_rare_at_that_chemical_potential_eV": 0.61, "that_vacancy_is_of": "C"}, "structure": {"cell": {"a": 4.462}, "sites": [["Ta", "4a", 0, 0, 0], ["C", "4b", 0.5, 0.5, 0.5]], "relaxed_in": "r²SCAN", "starting_structure": "a measured one from the Crystallography Open Database"}, "ground_state": {"method": "r²SCAN", "program": "dft", "energy_above_hull_meV_per_atom": 0, "magnetic_order": "none"}, "notes_on_the_results": {"notes": ["Its heat of solution on Ta is 2.43 eV, counted from fcc Cu (space group Fm-3m). That is for the growth of the host that favours the solute most, with a chemical potential, counted from the element at 0 K, of −1.38 eV for Ta, in equilibrium with elemental C. It would be 2.85 eV on C, in the growth that favours each. So those differences aren't site preferences. In a growth in which the host is poorest in Ta, the Cu prefers the site of Ta to that of C by 0.78 eV. In a growth in which the host is poorest in C, the Cu prefers the site of Ta to that of C by 0.07 eV. None of the compounds of Cu that were calculated would form first in that growth, so the heat at saturation is the same. The higher that is, the less dissolves.", "Relaxing moves the nearest atoms: 6 C by 0.04 Å outwards on average. By the cell's stress and the host's bulk modulus, each atom of Cu would shrink the crystal by 0.6 Å³, or 5% of a mean atom's volume. The Cu has next to no moment.", "Its binding energy with a vacancy of C at 2.23 Å is 0.61 eV, so they attract. There the Cu, which is on Ta, moves 0.74 Å towards the empty site, which is 33% of the way. With other neighbours it is −0.57 eV for Ta at 3.16 Å. Each is counted from the solute and the vacancy in cells of their own, with every cell corrected for its strain. With the vacancy of C at 2.23 Å, the Cu has gone 33% of the way to that site, and the pair might part more easily by leaving it there. A lone vacancy takes 0.65 eV on C and 1.86 eV on Ta, in the growth for which the heat of solution is given. A kind that takes over 0.3 eV more than the cheapest is rare, and its binding doesn't count."]}, "run_times": {"this_property": ["Choice of a supercell: 5 s on 16 vCPUs (Intel Xeon).", "r²SCAN single point, 3 runs (2 atoms, 18×18×18 k-mesh): 5 to 10 s each on 4 vCPUs (Intel Xeon), summing to 22 s.", "r²SCAN single point, 17 runs: from 12 s (53 atoms, 3×3×3 k-mesh, spin-polarised) to 2.6 min (53 atoms, 6×6×6 k-mesh) on 16 vCPUs, summing to 12 min.", "r²SCAN relaxation in a fixed cell, 12 runs (3×3×3 k-mesh): from 7 s to 98 s (both of those: 54 atoms, 5 steps) on 16 vCPUs (Intel Xeon), summing to 5.9 min.", "Together these used 4.8 vCPU-hours.", "Its runs, timed or not, include those on the perfect crystal, but not any shared ones behind its elements' energies and its competing phases."]}}